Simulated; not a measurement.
{"formula": "Sr3Ga2P4", "space_group": "C2/c", "property": "lattice thermal conductivity", "of": {"temperature_K": 600}, "method": {"name": "the phonons' Boltzmann equation with three-phonon, four-phonon and isotope scattering, and wave-like tunnelling between branches, on forces from r²SCAN", "program": "The DFT code, phono3py 4.13 and FourPhonon 1.3, with our own scripts for the force constants", "known_error": "In our test of r²SCAN near 300 K on 44 crystals that are bonded in three dimensions, it lay typically 13% above single crystals' measured values and 50% above polycrystals', and one in ten was off by a factor of 2."}, "notes": ["The crystal is taken as perfectly ordered, and any mixing of its elements on one kind of site, as in a solid solution, would usually lower the conductivity, and greatly if their masses differ widely.", "The conductivity is a mean over directions, for the perfect lattice as it is at 0 K, whether or not that survives to this temperature.", "The force constants were fitted to the forces in 78 randomly displaced supercells, with Born charges found by perturbation theory with r²SCAN.", "The strongest bonds set the cubic forces' share, which says little of a loosely held atom.", "The carriers' medians are weighted by the heat that each mode carries, and that of the free path needn't be the product of the other two. These medians follow whichever modes still carry the heat, so more scattering can raise them.", "Branches are counted from the lowest at each wavevector.", "The phonons' mesh has 350 wavevectors, and a listed mode's share of the heat is that of all its equivalent wavevectors together. The modes nearest Γ also stand for the longer waves that the mesh misses, so their shares, and those of the lowest frequencies, depend on the mesh. The four-phonon rates are sampled at random, so the lifetime and share of a mode that is scattered mostly that way can be far off.", "Tunnelling between branches is in the conductivity, and is left out of the shares of the heat and of the medians.", "The grains' walls are taken to scatter every phonon. The values by axis within one grain have the bulk crystal's tunnelling.", "An element's sites are numbered in the order in which the structure lists them.", "Wavevectors q are in the reciprocal axes of the conventional cell.", "The remaining notes are on the crystal's structure and ground state.", "The gap in r²SCAN is typically 20 to 30% too narrow, by our tests."], "caution": "The crystal's structure or ground state is in some doubt; see the notes after the results.", "structure": {"cell": {"a": 13.201, "b": 10.219, "c": 6.661, "beta": 90.41}, "sites": [["Sr", "4e", 0, 0.1003, 0.25], ["Sr", "8f", 0.1235, 0.3712, 0.5393], ["Ga", "8f", 0.2037, 0.1205, 0.9174], ["P", "8f", 0.1194, 0.3231, 0.0224], ["P", "8f", 0.1581, 0.0817, 0.5757]], "relaxed_in": "r²SCAN", "starting_structure": "a calculated one from the Materials Project"}, "values": {"conductivity_W_per_m_K": 1.2, "conductivity_by_axis_W_per_m_K": {"a": 1.2, "b": 1.2, "c": 1.1}, "principal_conductivities_W_per_m_K": [1.0, 1.2, 1.3], "isotopically_pure_conductivity_W_per_m_K": 1.2, "conductivity_in_100_nm_grains_W_per_m_K": 0.96, "conductivity_by_axis_within_one_100_nm_grain_W_per_m_K": {"a": 0.95, "b": 1.0, "c": 0.91}, "frequency_below_which_heat_is_carried_in_100_nm_grains_cm-1": {"50%": 47, "90%": 132}, "percent_of_heat_by_the_lowest_three_branches_in_100_nm_grains": 65, "lattice_thermal_diffusivity_mm2_per_s": 0.73, "isochoric_heat_capacity_MJ_per_m3_K": 1.63, "heat_carriers": {"median_free_path_nm": 17, "median_speed_km_per_s": 2.7, "median_lifetime_ps": 6.5, "percent_of_heat_capacity_that_carries_half_the_heat": 0.49}, "frequency_below_which_heat_is_carried_cm-1": {"50%": 41, "90%": 115}, "percent_of_heat_by_frequency_cm-1": {"0 to 20": 18, "20 to 40": 32, "40 to 60": 22, "60 to 80": 8, "80 to 100": 7, "100 to 120": 4, "120 to 140": 2, "140 to 160": 2, "over 160": 4}, "percent_of_heat_by_branch": {"1": 24, "2": 30, "3": 19, "4": 2, "5": 3, "6": 1, "7 to 54": 22}, "modes_that_carry_the_most_heat": [{"branch": 1, "at": "q = (1/5, 0, 0)", "equivalent_wavevectors": 2, "frequency_cm-1": 14, "speed_km_per_s": 3.1, "lifetime_ps": 61, "percent_of_heat": 4.4}, {"branch": 2, "at": "q = (0, 1/5, 0)", "equivalent_wavevectors": 2, "frequency_cm-1": 20, "speed_km_per_s": 3.0, "lifetime_ps": 38, "percent_of_heat": 3.6}, {"branch": 2, "at": "q = (1/5, 0, 0)", "equivalent_wavevectors": 2, "frequency_cm-1": 15, "speed_km_per_s": 2.9, "lifetime_ps": 50, "percent_of_heat": 3.1}, {"branch": 3, "at": "q = (1/5, 1/5, 0)", "equivalent_wavevectors": 4, "frequency_cm-1": 43, "speed_km_per_s": 5.0, "lifetime_ps": 6.9, "percent_of_heat": 2.9}, {"branch": 3, "at": "q = (1/5, 0, 0)", "equivalent_wavevectors": 2, "frequency_cm-1": 25, "speed_km_per_s": 4.9, "lifetime_ps": 15, "percent_of_heat": 2.7}, {"branch": 1, "at": "q = (0, 0, 1/7)", "equivalent_wavevectors": 2, "frequency_cm-1": 18, "speed_km_per_s": 3.0, "lifetime_ps": 24, "percent_of_heat": 2.6}, {"branch": 1, "at": "q = (1/5, 1/5, 0)", "equivalent_wavevectors": 4, "frequency_cm-1": 22, "speed_km_per_s": 2.7, "lifetime_ps": 21, "percent_of_heat": 2.6}, {"branch": 3, "at": "q = (0, 1/5, 0)", "equivalent_wavevectors": 2, "frequency_cm-1": 36, "speed_km_per_s": 5.3, "lifetime_ps": 7.9, "percent_of_heat": 2.4}], "heat_capacity_weighted_anharmonic_linewidth_percent_of_frequency": 3.9, "cubic_forces_at_classical_thermal_displacements_percent_of_harmonic": 27, "four_phonon_percent_of_heat_carrying_phonons_scattering": 16, "tunnelling_percent_of_conductivity": 19}, "ground_state": {"method": "r²SCAN", "program": "dft", "energy_above_hull_meV_per_atom": 0, "magnetic_order": "none"}, "notes_on_the_results": {"notes": ["The direction of the lowest principal value lies 33° from c.", "The conductivity would be 20% higher without four-phonon scattering, and unchanged in the relaxation-time approximation.", "Our own correction for the longest sound waves, which phono3py's mesh samples poorly, gives 14% of the conductivity.", "Tunnelling isn't calculated again for the mean values without four-phonon scattering, with one isotope of each element and in grains, but is held at 0.23 W/(m K).", "By the fitted force constants, the lowest optical mode at Γ is 59 cm⁻¹, moving the atoms mostly along c, with 96% of its kinetic energy on Sr (90% on Sr2); and the lowest mode of the waves that double the cell, at the zone-boundary point q = (1, 0, 0), is 49 cm⁻¹, moving the atoms mostly along c, with 87% of its kinetic energy on Sr (77% on Sr2 and 11% on Sr1).", "A separate calculation of its harmonic spectrum, by frozen waves, found no imaginary mode at its own wavevectors.", "The remaining notes are on the crystal's structure and ground state.", "Learned potentials relaxed some other structures of this formula and put them higher, and DFT didn't calculate them, so one may still be lower."]}, "run_times": {"this_property": ["Drawing of randomly displaced supercells: 2 s on 4 vCPUs (AMD EPYC).", "r²SCAN single point, 82 runs: from 8 s (54 atoms, 4 k-points) to 55 s (90 atoms, 6 k-points) on 16 vCPUs (AMD EPYC), summing to 28 min.", "r²SCAN DFPT permittivity and Born charges with their ground state (18 atoms, 32 k-points, further k-points of its own for the field's response): 2.0 min on 16 vCPUs (AMD EPYC).", "phono3py and FourPhonon, phonon Boltzmann transport with three-phonon scattering and randomly sampled four-phonon processes, after a fit of force constants to given forces (18 atoms, 350 three-phonon q-points): 4.2 min on 16 vCPUs (Intel Xeon).", "Together these used 9.0 vCPU-hours."]}}